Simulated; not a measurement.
{"formula": "AsSeS", "space_group": "C2/m", "property": "Seebeck coefficient against doping and temperature", "of": {"carriers": "holes"}, "method": {"name": "Boltzmann equation at a constant relaxation time, on HSE06's bands with spin–orbit coupling, as our own script fitted them to its levels and r²SCAN's", "program": "The DFT code and BoltzTraP2 26.3.1", "known_error": "In our tests on 16 doped crystals with gaps under 1 eV in r²SCAN, it missed 66 measured coefficients by 20 μV/K in the median, and nine in ten by under 70."}, "notes": ["BoltzTraP2 interpolated the bands from 621 k-points that symmetry leaves distinct, and misses further points near the edges by about 1 meV.", "Each mass is that of one parabolic band with as many holes and the same conductivity or Seebeck coefficient. Those are of the holes alone, and count the undoped crystal's own among them.", "The values without an axis are for grains of all orientations side by side. In so low a symmetry the axes are the conductivity's principal ones, which are found anew at each doping and temperature.", "While one sign of carrier conducts, the coefficient depends on how the relaxation time changes with energy, and not on its length. The second set of values has scattering in proportion to the density of states, which in doped crystals missed measurements by more, nearly always falling short, and sometimes had the wrong sign.", "Doping only moves the Fermi level in the static crystal's bands, which is crude at 10²¹ per cm³. Phonon drag and polarons are left out, and whether the crystal can be so doped or so heated isn't calculated."], "caution": "Some of these results are doubtful; see the notes after them.", "structure": {"cell": {"a": 10.626, "b": 3.781, "c": 8.668, "beta": 128.7}, "sites": [["As", "4i", 0.2349, 0, 0.1699], ["Se", "4i", 0.4345, 0, 0.1259], ["S", "4i", 0.1203, 0, 0.5642]], "relaxed_in": "r²SCAN+rVV10", "starting_structure": "a calculated one from the Alexandria database"}, "values": {"net_doping_per_cm3": [1e+18, 1e+19, 1e+20, 1e+21], "seebeck_coefficient_microvolt_per_K": {"300 K": [600, 404, 219, 83], "600 K": [679, 509, 314, 137], "900 K": [37, 480, 361, 173]}, "seebeck_coefficient_with_scattering_by_density_of_states_microvolt_per_K": {"300 K": [515, 320, 146, 50], "600 K": [432, 428, 240, 86], "900 K": [-378, 73, 290, 121]}, "seebeck_coefficient_by_axis_microvolt_per_K": {"best conducting": {"300 K": [598, 402, 219, 85], "600 K": [703, 510, 316, 138], "900 K": [-414, 544, 362, 172]}, "second": {"300 K": [601, 404, 219, 80], "600 K": [694, 507, 312, 136], "900 K": [506, 526, 361, 174]}, "third": {"300 K": [611, 414, 224, 77], "600 K": [456, 505, 312, 135], "900 K": [334, 48, 354, 176]}}, "conductivity_over_relaxation_time_1e18_per_ohm_m_s": {"300 K": [0.049, 0.49, 4.9, 46], "600 K": [0.047, 0.46, 4.6, 42], "900 K": [0.22, 0.45, 4.0, 37]}, "conductivity_over_relaxation_time_by_axis_1e18_per_ohm_m_s": {"best conducting": {"300 K": [0.077, 0.77, 7.6, 73], "600 K": [0.073, 0.72, 7.1, 67], "900 K": [0.3, 0.67, 6.4, 59]}, "second": {"300 K": [0.061, 0.61, 6.1, 55], "600 K": [0.057, 0.56, 5.6, 51], "900 K": [0.19, 0.53, 4.9, 45]}, "third": {"300 K": [0.01, 0.1, 1.1, 9.7], "600 K": [0.012, 0.099, 0.98, 8.8], "900 K": [0.16, 0.16, 0.87, 7.9]}}, "undoped_seebeck_coefficient_microvolt_per_K": {"600 K": -105, "900 K": -90}, "undoped_seebeck_coefficient_with_scattering_by_density_of_states_microvolt_per_K": {"600 K": -558, "900 K": -392}, "undoped_seebeck_coefficient_by_axis_microvolt_per_K": {"best conducting": {"600 K": -613, "900 K": -452}, "second": {"600 K": 563, "900 K": 440}, "third": {"600 K": 312, "900 K": 252}}, "undoped_conductivity_over_relaxation_time_1e18_per_ohm_m_s": {"600 K": 0.012, "900 K": 0.23}, "undoped_conductivity_over_relaxation_time_by_axis_1e18_per_ohm_m_s": {"best conducting": {"600 K": 0.019, "900 K": 0.37}, "second": {"600 K": 0.0093, "900 K": 0.16}, "third": {"600 K": 0.0087, "900 K": 0.15}}, "undoped_carriers_of_each_sign_per_cm3": {"600 K": 1e+17, "900 K": 2e+18}, "fermi_level_below_the_valence_band_top_eV": {"300 K": [-0.11, -0.05, 0.02, 0.14], "600 K": [-0.28, -0.16, -0.04, 0.12], "900 K": [-0.41, -0.3, -0.12, 0.09]}, "conductivity_mass_in_electron_masses": {"300 K": [0.57, 0.57, 0.57, 0.62], "600 K": [0.61, 0.61, 0.62, 0.67], "900 K": [0.69, 0.69, 0.7, 0.76]}, "seebeck_mass_in_electron_masses": {"300 K": [2.3, 2.3, 2.4, 2.9], "600 K": [2.6, 2.6, 2.6, 2.7], "900 K": [2.6, 2.6, 2.6, 2.5]}, "highest_power_factor_over_relaxation_time_1e10_W_per_m_K2_s": {"300 K": 33, "600 K": 80, "900 K": 110}, "doping_at_that_power_factor_per_cm3": {"300 K": 6e+20, "600 K": 8e+20, "900 K": 1e+21}, "seebeck_coefficient_at_that_power_factor_microvolt_per_K": {"300 K": 108, "600 K": 153, "900 K": 173}, "gap_of_these_bands_eV": 0.69}, "ground_state": {"method": "r²SCAN+rVV10", "program": "dft", "energy_above_hull_meV_per_atom": 110, "magnetic_order": "none"}, "notes_on_the_results": {"notes": ["The bands are r²SCAN's, corrected by a fit to HSE06's own levels at 60 k-points. Near the edges the fit misses a point that is left out of it by about 3 meV, on average.", "The bands have a gap of 0.69 eV, against a gap of 0.34 eV in r²SCAN with spin–orbit coupling. HSE06 was made self-consistent on a thin k-mesh, which can widen a narrow gap by about 0.05 eV.", "Within 0.3 eV of their top, the valence bands have maxima at a point near k = (0.97, 0.38, −0.48) (2 valleys) and at a point near k = (0.99, 0.08, −0.49) (one valley, 0.27 eV lower). Here k is in the reciprocal axes of the conventional cell. Valleys with a barrier of under 15 meV between them count as one.", "The undoped crystal's own electrons and holes change the coefficient by 10 μV/K or more up to 10¹⁸ per cm³ at 600 K and up to 10¹⁹ at 900 K, and the second set's often at heavier doping and lower temperature too. Those values hang on the gap, and on giving electrons and holes the same relaxation time.", "The undoped values hang on the gap, and the coefficient above all on the assumption that electrons and holes have the same relaxation time. At 300 K the gap is too wide for the sums to give them.", "The highest power factor is sought among the dopings of 10¹⁷ to 10²¹ per cm³ that give the coefficient the carriers' own sign, and leave the Fermi level within 0.5 eV of the gap. At 900 K it is still rising at one of those limits.", "The remaining notes are on the crystal's structure and ground state.", "In r²SCAN+rVV10, a gap as narrow as this crystal's is often half the real one, or less."]}, "run_times": {"this_property": ["r²SCAN single point, 2 runs (6 atoms): 6 s (72 k-points) and 7 s (300 k-points) on 4 vCPUs.", "r²SCAN single point with band energies, 3 runs (6 atoms, 180 k-points): from 7 s (bands at 75 k-points) to 36 s (bands at 272 k-points) on 4 vCPUs, summing to 52 s.", "r²SCAN+SOC single point with band energies, 8 runs (6 atoms, 160 k-points): from 8 s (bands at 10 k-points) to 19 s (bands at 156 k-points) on 16 vCPUs, summing to 1.8 min.", "Gaussian-process model of a hybrid's correction to the bands, 3 runs: 2 s each on 4 vCPUs (AMD EPYC), summing to 6 s.", "HSE06+SOC single point with band energies, 2 runs (6 atoms, 30 k-points, light settings): 64 s (bands at 20 k-points) and 72 s (bands at 28 k-points) on 16 vCPUs (AMD EPYC).", "BoltzTraP2, band interpolation and Boltzmann transport (6 atoms, 5 bands, 621 irreducible k-points): 9 s on 4 vCPUs (AMD EPYC).", "BoltzTraP2, band interpolation and search for valleys (6 atoms, 5 bands, 621 irreducible k-points): 7 s on 4 vCPUs (AMD EPYC).", "Together these used 70 vCPU-minutes."]}}